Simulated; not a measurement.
{"formula": "C8H11NO3S2", "space_group": "P-1", "property": "spin–orbit splittings at the band edges", "method": {"name": "r²SCAN with spin–orbit coupling", "program": "dft", "known_error": "In our tests on 11 semiconductors with no atom heavier than tellurium, r²SCAN's split-off energies were typically 5% under the measured ones (in Carrier and Wei, arXiv:cond-mat/0403409), while its gaps are usually too narrow, and its spin splittings have had only one test against measurement (Sakano et al., arXiv:1205.3005)."}, "notes": ["The bands, and so the gap, were made self-consistent with spin–orbit coupling, with no atom moved.", "The crystal has an inversion, which with time reversal keeps every level twofold, so no band's spins are split.", "Coordinates of k are in the reciprocal axes of the conventional cell.", "The remaining notes are on the crystal's structure and ground state.", "In a crystal of molecules, the gap in r²SCAN+rVV10 was typically 35 to 45% narrower than by G₀W₀ in our tests."], "structure": {"cell": {"a": 7.669, "b": 8.341, "c": 9.273, "alpha": 113.59, "beta": 92.4, "gamma": 110.22}, "sites": [["C", "2i", 0.0034, 0.4153, 0.1364], ["C", "2i", 0.0215, 0.7426, 0.9985], ["C", "2i", 0.1997, 0.8859, 0.1155], ["C", "2i", 0.1987, 0.1729, 0.6467], ["C", "2i", 0.2737, 0.2879, 0.455], ["C", "2i", 0.2759, 0.1071, 0.756], ["C", "2i", 0.3062, 0.3659, 0.1043], ["C", "2i", 0.3002, 0.9217, 0.6677], ["H", "2i", 0.1015, 0.5283, 0.8213], ["H", "2i", 0.1378, 0.1949, 0.3706], ["H", "2i", 0.1884, 0.8998, 0.2363], ["H", "2i", 0.1649, 0.8062, 0.5946], ["H", "2i", 0.2326, 0.0248, 0.117], ["H", "2i", 0.2699, 0.4235, 0.5355], ["H", "2i", 0.3156, 0.8423, 0.0792], ["H", "2i", 0.3577, 0.886, 0.755], ["H", "2i", 0.3882, 0.309, 0.3904], ["H", "2i", 0.3992, 0.938, 0.5886], ["H", "2i", 0.4126, 0.2211, 0.8292], ["O", "2i", 0.0554, 0.2035, 0.6494], ["O", "2i", 0.1507, 0.0739, 0.8631], ["O", "2i", 0.3166, 0.199, 0.549], ["N", "2i", 0.1507, 0.2382, 0.984], ["S", "2i", 0.2368, 0.5348, 0.2397], ["S", "2i", 0.4793, 0.6397, 0.8757]], "relaxed_in": "r²SCAN+rVV10", "starting_structure": "a measured one from the Crystallography Open Database"}, "values": {"r²SCAN_gap_without_the_coupling_eV": 2.92, "r²SCAN_gap_with_the_coupling_eV": 2.92, "valence_top_at": "zone-boundary point k = (0.5, −0.5, 0.5)", "conduction_bottom_at": "zone-boundary point k = (0.5, 0, −0.5)", "valence_spin_splitting_meV": 0, "valence_spin_splitting_coefficient_α_eV_Å": 0, "conduction_spin_splitting_meV": 0, "conduction_spin_splitting_coefficient_α_eV_Å": 0}, "ground_state": {"method": "r²SCAN+rVV10", "program": "dft", "energy_above_hull_meV_per_atom": 277, "magnetic_order": "none"}, "notes_on_the_results": {"notes": ["Without the coupling, neither edge is a threefold level that lies clear of the other bands, so no split-off energy is given.", "The remaining notes are on the crystal's structure and ground state.", "Its volume ends 8% smaller than in the measured structure from which it began. The calculation leaves out thermal and zero-point expansion."]}, "run_times": {"this_property": ["r²SCAN single point, 2 runs (50 atoms): 10 s (3×3×3 k-mesh) and 14 s (80 k-points) on 16 vCPUs (AMD EPYC).", "r²SCAN single point with band energies, 2 runs (50 atoms, 3×3×3 k-mesh): 16 s (bands at 61 k-points) and 22 s (bands at 108 k-points) on 16 vCPUs (AMD EPYC).", "r²SCAN+SOC single point with band energies (50 atoms, 3×3×3 k-mesh, with a search for the band edges over many further k-points): 23 s on 16 vCPUs (AMD EPYC).", "Together these used 23 vCPU-minutes."]}}